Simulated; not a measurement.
{"formula": "Li2AuCd2", "space_group": "C2/m", "property": "electric field gradients and quadrupole couplings", "method": {"name": "r²SCAN", "program": "dft", "known_error": "These runs use's own PAW data, which differ from the ground state's."}, "notes": ["The gradients are for atoms at rest. Vzz is the tensor's principal value of largest size. A coupling is the size of eQVzz/h, for the isotope's tabulated quadrupole moment Q (Stone, IAEA, INDC(NDS)-0833, 2021).", "Spin–orbit coupling is left out, which can move the gradients at and beside Au. In our tests it moved some heavy elements' by next to nothing, and Bi's in Bi₂Se₃ by over half."], "caution": "Some of these results are doubtful; see the notes after them.", "structure": {"cell": {"a": 8.03, "b": 4.649, "c": 5.432, "beta": 119.3}, "sites": [["Li", "4i", 0.1956, 0, 0.5866], ["Au", "2a", 0, 0, 0], ["Cd", "4i", 0.3983, 0, 0.1954]], "relaxed_in": "r²SCAN", "starting_structure": "a calculated one from the Alexandria database"}, "values": {"sites": {"Li": {"Vzz_1e21_V_per_m2": -0.06, "asymmetry": 0.02, "isotope": "7Li", "quadrupole_coupling_size_MHz": 0.056, "highest_NQR_line_MHz": 0.028}, "Au": {"Vzz_1e21_V_per_m2": 9.35, "asymmetry": 0.0, "Vzz_axis": "towards a neighbouring Li", "isotope": "197Au", "quadrupole_coupling_size_MHz": 124, "highest_NQR_line_MHz": 61.8}, "Cd": {"Vzz_1e21_V_per_m2": 1.55, "asymmetry": 0.05}}}, "ground_state": {"method": "r²SCAN", "program": "dft", "energy_above_hull_meV_per_atom": 7, "magnetic_order": "none"}, "notes_on_the_results": {"notes": ["By Löwdin's projections in the DFT code, Au's d orbitals hold 9.82 electrons, and dxy + dx²−y² − (dxz + dyz)/2 − dz² is −0.02, with z along the axis of Vzz. These counts move charge from anions to cations, so they compare only between sites with like neighbours, and to about 0.03 electron. A positive imbalance makes Vzz more positive, but uneven p orbitals, which aren't counted, often outweigh it.", "The gradient at Au is less sure than the known error says. Those of linear gold(I) were 11 to 38% too small, and those of square-planar gold(III) up to 1.9 mm/s off, most of all where the measured one is near zero.", "At Li and Cd, a coarser mesh of k-points may change the gradient by up to a quarter, or by 0.04 × 10²¹ V/m² where it is small.", "The remaining notes are on the crystal's structure and ground state.", "The crystal's structure is within 0.1 Å of space group R-3m."]}, "run_times": {"this_property": ["r²SCAN single point with electric field gradients (5 atoms, 4,500 k-points): 2.8 min on 4 vCPUs (Intel Xeon).", "r²SCAN single point with electric field gradients on a coarser k-mesh as a check (5 atoms, 2,160 k-points): 40 s on 4 vCPUs (Intel Xeon).", "r²SCAN single point (5 atoms, 972 k-points): 23 s on 4 vCPUs (Intel Xeon).", "Together these used 15 vCPU-minutes."]}}